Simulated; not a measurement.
{"formula": "BaLa5Se6", "space_group": "C2/m", "property": "orbital make-up of the electronic states", "method": {"name": "r²SCAN+rVV10, with Löwdin's projections of the states", "program": "our DFT code", "known_error": "In our tests on 61 crystals, our DFT code and VASP agreed within 0.05 eV on a centre and 1 point on a share nine times in ten, but another choice of orbitals often changes a share by 10 to 60% of itself, and typically moves a centre by 0.1 eV, or by 0.3 for an early metal's d and 0.7 for a metal's p."}, "notes": ["Our DFT code projects the states on free atoms' orbitals, made orthogonal by Löwdin's method, and our own script averages over energy, so counts and shares are approximate.", "A shell's centre is the mean energy of the middle 80% of its filled states, over all its element's atoms, and its marks are the means around their 10% and 90% points. Its count includes its share of the bonds, so a formally empty shell has one too.", "Energies are from the Fermi level, and states are counted down to −12 eV, or −17 for Ba 5p, La 5d and Se 4p. A shell may have gaps between its marks, so its centre is a mean and needn't be a level. Weight in a distant band can pull a mark far out, and the centre too.", "Densities of states are of both spins, and are converged to about 5%, except beside narrow peaks and in dips. Those at the Fermi level are averaged over about 0.1 eV, so beside a steep edge they take in its tail.", "The rest of the states lies in shells that aren't named, such as most elements' outer s, or in no orbital, as between the atoms. Most metals' empty p shells aren't projected on, so their neighbours' counts and shares take in part of that weight.", "The empty d shell of Ba is projected on for the shares, and not for the counts.", "The d shells of Ba and La are wide enough to take in part of the neighbours' states, so their weight in the filled states and at the Fermi level can be too high.", "The f shell of La is empty in the free atom, so its count is mixed in from other states, and its weight in the filled states and at the Fermi level depends much on the projection.", "These states are calculated without spin–orbit coupling, which would split Ba 5p and Se 4p."], "structure": {"cell": {"a": 7.538, "b": 13.067, "c": 7.524, "beta": 109.57}, "sites": [["Ba", "2a", 0, 0, 0], ["La", "2d", 0, 0.5, 0.5], ["La", "4g", 0, 0.3329, 0], ["La", "4h", 0, 0.1625, 0.5], ["Se", "4i", 0.259, 0, 0.7474], ["Se", "8j", 0.2422, 0.3285, 0.7419]], "relaxed_in": "r²SCAN+rVV10", "starting_structure": "a calculated one from the Alexandria database"}, "values": {"filled_shells": {"Ba 5p": {"electrons_per_atom": 5.9, "centre_eV": -14.02, "lower_mark_eV": -14.9, "upper_mark_eV": -12.7}, "La 5d": {"electrons_per_atom": 2.1, "centre_eV": null, "lower_mark_eV": null, "upper_mark_eV": -0.3}, "La 4f": {"electrons_per_atom": 0.2, "centre_eV": -2.37, "lower_mark_eV": -4.6, "upper_mark_eV": -0.1}, "Se 4p": {"electrons_per_atom": 4.6, "centre_eV": -4.33, "lower_mark_eV": -5.2, "upper_mark_eV": -3.6}}, "states_at_the_fermi_level_per_eV_per_atom": 0.54, "mean_states_per_eV_per_atom_in_ranges_from_the_fermi_level": {"−1.5 to 0 eV": 0.28, "−0.3 to 0 eV": 0.45, "0 to 0.3 eV": 0.64, "0 to 1.5 eV": 1.72}, "shares_at_the_fermi_level_percent": {"La 5d": 66, "La 4f": 16, "Ba 5d": 7, "Se 4p": 6, "the rest": 5}, "states_at_the_fermi_level_per_eV_per_atom_of_its_element": {"Ba 5d": 0.48, "La 5d": 0.86, "La 4f": 0.2, "Se 4p": 0.06}}, "ground_state": {"method": "r²SCAN+rVV10", "program": "our DFT code", "energy_above_hull_meV_per_atom": 28, "magnetic_order": "none"}, "notes_on_the_results": {"notes": ["Part of La 5d lies far down, among the s bands, which pull its lower mark down to −9.5 eV, and can pull its centre too, which comes out at −3.27 eV, so neither is given as a value.", "Within 1.5 eV of the Fermi level the density of states, per eV and atom and averaged over about 0.1 eV, is highest (8.26) at the upper end of that range. Within 1.5 eV of the Fermi level it is lowest (0.046) at the lower end of that range."]}, "run_times": {"this_property": ["Our DFT code, r²SCAN+rVV10 single point with density of states, 2 runs (12 atoms, 180 k-points, 1,210-point k-mesh for the density of states): 79 to 86 s each on 16 vCPUs (AMD EPYC).", "Of these, the runs added for the analysis of the shells (methods run: r²SCAN+rVV10) used 21 vCPU-minutes.", "Of these, the runs added for the analysis of the Fermi level (methods run: r²SCAN+rVV10) used 23 vCPU-minutes.", "A calculation may also rest on runs that weren't added for it."]}}